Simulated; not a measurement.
{"formula": "ZrIr2", "space_group": "Fd-3m", "property": "surface energy and work function", "of": {"face": "(3 1 1)", "terminations": ["Ir, with Zr at 0.84 Å beneath it as cut", "Zr, with 3 Ir at 0.28 Å beneath it as cut"]}, "method": {"name": "r²SCAN on a slab", "program": "dft", "known_error": "In our r²SCAN tests, work functions were 0.2 eV too low on average and up to 0.7 (37 faces of 16 crystals), and five elements' mean surface energies within 21% of measurement; compounds' are untested."}, "notes": ["The surface stress is rough: in our test on one face of a metal, it went from 0.8 to 1.9 N/m with the mesh and the thickness.", "The cut breaks 33.2 Zr–Ir (3.06 Å), 15.5 Ir–Ir (2.61 Å) and 6.6 Zr–Zr (3.20 Å) bonds per nm², for the two new faces together.", "The slab's two sides differ, so its energy and stress are their means, and any pair of numbers is in the order of the terminations.", "The slab is bare and stoichiometric. A learned potential (PET-OMat) chose its cut and starting positions, from which r²SCAN relaxed it, with its middle held. A reconstruction may have been missed, and no other thickness was tried.", "The values leave out spin–orbit coupling.", "The remaining notes are on the crystal's structure and ground state.", "A real form can lie above another if it is made at high pressure or temperature. DFT can also misrank two forms, as r²SCAN puts rutile above anatase, and hcp Co above bcc."], "caution": "Some of these results are doubtful; see the notes after them.", "values": {"mean_surface_energy_J_per_m2": 2.22, "work_function_eV": [4.59, 4.22], "mean_tensile_surface_stress_averaged_over_directions_N_per_m": 2.8, "outer_atoms_move_out_from_slab_middle_A": [{"Ir": -0.3}, {"Zr": -0.12}]}, "structure": {"origin_choice": 2, "cell": {"a": 7.385}, "sites": [["Zr", "8a", 0.125, 0.125, 0.125], ["Ir", "16d", 0.5, 0.5, 0.5]], "relaxed_in": "r²SCAN", "starting_structure": "a measured one from the Crystallography Open Database", "slab": {"atoms": 30, "thickness_A": 11.1, "surface_cell": {"a": 5.22, "b": 9.04, "gamma": 106.8}}}, "ground_state": {"method": "r²SCAN", "program": "dft", "energy_above_hull_meV_per_atom": 117, "magnetic_order": "none"}, "notes_on_the_results": {"notes": ["Relaxed in a learned potential, the crystal itself gains a little by distorting, which may have lowered this surface energy by up to 0.19 J/m².", "Another cut of this face gives 2.21 J/m².", "The remaining notes are on the crystal's structure and ground state.", "The crystal lies 117 meV per atom above another structure of this formula, one from Alexandria in space group I4_1/amd."]}, "run_times": {"this_property": ["The learned potential PET-OMat, first guess at the structure, which DFT may not use (6 atoms): 13 s on 4 vCPUs (AMD EPYC).", "The learned potential PET-OMat, screening and relaxations of candidate slabs, 3 runs (at most 112 atoms): from 77 s (1 face) to 2.7 min (7 faces) on 16 vCPUs, summing to 6.5 min.", "r²SCAN relaxation in a fixed cell, 6 runs (cell with vacuum): from 55 s (30 atoms, 35 k-points, 6 steps) to 4.5 min (84 atoms, 16 k-points, 7 steps) on 16 vCPUs (AMD EPYC), summing to 14 min.", "r²SCAN single point, 7 runs: from 37 s (6 atoms, 2,145 k-points) to 3.2 min (84 atoms, 30 k-points, cell with vacuum) on 16 vCPUs (AMD EPYC), summing to 11 min.", "r²SCAN single point (6 atoms, 1,980 k-points): 65 s on 4 vCPUs (AMD EPYC).", "r²SCAN single point, 3 runs: from 88 s (6 atoms, 2,200 k-points) to 5.5 min (12 atoms, 1,100 k-points) on 4 vCPUs (Intel Xeon 6975P-C), summing to 9.3 min.", "r²SCAN single point (60 atoms, 44 k-points, cell with vacuum): 6 s on one H100 GPU.", "r²SCAN single point (12 atoms, 1,170 k-points): 2.0 min on 16 vCPUs (Intel Xeon).", "r²SCAN relaxation in a fixed cell (60 atoms, 21 k-points, cell with vacuum, 7 steps): 7 s on one H100 GPU.", "Together these used 9.7 vCPU-hours and 12 s of an H100.", "These runs were for 7 cuts of its faces together."]}}